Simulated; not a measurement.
{"defect": "a vacancy of O", "passivant": "N", "place": "1.2 Å into the amorphous Hf₀.₅Zr₀.₅O₂ from interface 1, amorphous Hf₀.₅Zr₀.₅O₂ under amorphous SiO₂", "stack": "amorphous Hf₀.₅Zr₀.₅O₂ on amorphous SiO₂", "series": ["the passivants of one O vacancy (at O222, a vacancy of O) in a stack of amorphous Hf₀.₅Zr₀.₅O₂ on amorphous SiO₂, by the passivant", "N, at the vacancy that O222 leaves in a stack of amorphous HfO₂ on amorphous SiO₂, and in stacks of the same bonding, by the share of Zr among Hf and Zr"], "model": "The clean cell has 225 atoms and is 11.0 × 11.0 Å in the plane. It repeats 12 Å of amorphous Hf₀.₅Zr₀.₅O₂ and 12 Å of amorphous SiO₂, with no vacuum. The periodic stack has 12 Å of amorphous Hf₀.₅Zr₀.₅O₂ and 12 Å of amorphous SiO₂, with two abrupt interfaces and no hydrogen. Both glasses were melted and quenched together, with walls to keep their cations from mixing, on the learned potential NEP89, and then annealed on the learned potential PET-MAD, while a restraint kept the layers from polarising along the normal. This one was chosen from 12 that r²SCAN relaxed, by their energies, gaps, built-in fields and odd coordinations. It was made with Hf, of which Zr then replaced half. r²SCAN aged it by keeping whichever of 483 local disturbances lowered it, and relaxed its atoms and its period at a fixed area. It is one model of many possible local structures.", "method": "Plane-wave PAW DFT in our DFT code, with waves that fade out about a cutoff of 510 eV and end at 561, the one k-point (¼, ¼, ¼) and 0.01 eV of Gaussian smearing. The meta-GGA r²SCAN and the screened hybrid HSE06 each relaxed all the atoms, at a fixed lattice. The learned potential PET-MAD, which knows no charge, relaxed 34 starts of the bare defect and 42 with the passivant, and proposed their forms. Rough neutral single points, and then the relaxed states' orbitals, suggested which charges could be stable with the Fermi level between about -0.8 and 6.7 eV on HSE06's scale below. No charge past ±4 was tried, nor past ±2 in a cell that differs from the clean one only by an O atom or an added H. This case is an exception, as its search went on to +5. r²SCAN relaxed the likeliest forms, and any that were built by rule, with the charge +2, +1 or 0 when bare and +5, +4, +3, +2, +1, 0 or −1 with the passivant. In each charge that the bare defect or the passivated one held, it also relaxed any new form among the lowest two that another learned potential found from those forms and 32 or more distortions. For the bare and the passivated defect that search had two rounds, whose starts and forms are counted together, repeats included. The second had more and other distortions, and handed up to twice as many forms to r²SCAN. HSE06 relaxed the lowest of them, and further starts. Each charge's lowest state was then solved again with a free spin and a search for lower electronic states. A charge counts only if it stays at the defect, and its periodic images are removed by this study's own solution of Komsa and Pasquarello's model for layered dielectrics. The single points are only of the charges that HSE06 holds. So small a cell can't show a shallow level. A layer's band edges are calculated apart, in the same functional on a k-mesh, and lined up by the potential at its inner atoms. They are the bulk material's, and lack a thin layer's confinement, though a monolayer's are those of the lone sheet. A crystal's have r²SCAN's shift from spin–orbit coupling, which nothing else has, and a glass's lie in the tails of its bands. No energy has vibrations or temperature.", "known_errors": "Against 10 measured activation energies of H₂'s reaction with dangling bonds and of the H's loss, with zero-point terms, HSE06 was 0.35 eV off on average (16% of their size). That missed our marks, but beat predicting no change between like cases. The others' mean misses were: HISS 0.36 eV (17%), r²SCAN 0.39 eV (18%). At the Si and Ge of a channel, its barriers counted from H₂ in the gas were on average 0.33 eV too low (21%), and its energies to free an H atom 0.48 eV too high (18%). Some of the measured barriers count from H₂ dissolved in the oxide, which could move that first error by 0.1 eV (6%) either way. Those are all in Si, SiGe, SiC or SiO₂, and no other material's, passivant's or step's energy was checked. r²SCAN's anharmonic X–H stretches were on average 2.6% from 12 measured ones, some of them on free surfaces. That failed our check, as it did no better between like cases than predicting no change. Against 10 measured levels of dangling bonds at Si and SiC under SiO₂, HSE06 was 0.58 eV off on average (28% of the gap). That failed our check, as it did no better between like cases than predicting no change. On Si its +1/0 levels were on average 0.31 eV too low (28%), and its 0/−1 levels 0.13 eV too high (12%). On SiC those of a C adatom over a second-layer C, which may not be the measured centre, were 2.01 eV too high (62%). Against 46 measured levels of main-group defects in bulk crystals, placed in the middle of such stacks' channels, HSE06 gave a value for 43, and was 0.13 eV off on average (7% of the gap). That missed our marks, but beat predicting no change between like cases. Against 24 measured levels of transition metals placed likewise, HSE06 was 0.18 eV off on average (13% of the gap). That passed our check. Against 9 measured levels in insulators, which are less surely assigned, HSE06 gave a value for 7, and was 0.54 eV off on average (8% of the insulator's calculated gap), mostly too low. That missed our marks, but beat predicting no change between like cases. Against 36 measured valence offsets at insulators, HSE06 was 0.73 eV off on average (36% of their size), mostly too low. That missed our marks, but beat predicting no change between like cases. HSE06's isotropic hyperfine couplings were a median of 22% from 9 measured ones. That missed our marks, but beat predicting no change between like cases. A 4×4 k-mesh moved r²SCAN's formation energies of seven defects by up to 0.03 eV (about 1%) in a stack on Si that is 12 Å wide, and a Si vacancy's by 0.18 eV (about 5%) in one of 11 Å. The search for forms had one round unless the method says two, and it can miss a lower one, above all in a glass. After one round, a harder search put some charge over 0.1 eV lower in r²SCAN in 18 of 70 random defects, by 0.55 eV on average (19% of those formation energies) and up to 1.3. After two, a third round did so in 8 of 50 others, by 0.47 eV on average (23% of those formation energies) and up to 1.0. A state with fewer than two unpaired electrons had our DFT code's light search for lower electronic states, and its standard one lowered none of 180 such states. In 139 defects, VASP's r²SCAN levels on the same structures differed by 0.02 eV on average (0.8% of the first layer's HSE06 gap). In 73 cases drawn at random, a wider search from another seed found a passivated form over 0.1 eV lower in r²SCAN for 21, by up to 3.44 eV (74% of its binding energy). In 69 cases, VASP's r²SCAN binding energy on the same structures differed by 0.03 eV on average (0.5%).", "notes": ["In HSE06's charge +5 the passivant has left the vacancy's neighbours, and bonds only to O114 and O50. The vacancy has itself moved or spread, so that charge's energies and levels include a rearrangement, which the bare defect's may lack. ", "In HSE06's charge +4, +3, +2 and +1 the passivated vacancy has moved or spread, by the test that the bare one has. Such a charge's energies and levels include that rearrangement.", "Bare: In r²SCAN charge +2 lies 0.85 eV lower, by its relaxation alone, once the defect has moved to a site nearby, which isn't counted here.", "Bare: No vacancy was annealed. An ionic glass can close up around an ionised one, so charge +2 may reach lower forms, which would raise its levels. In two bulk cells of amorphous IGZO, anneals gained 0.5 to 0.9 eV, though much of that may have been the glass's own ageing.", "With the passivant: In HSE06 these atoms have left their sites in the clean stack, by up to 5.2 Å: in charge +5, O50, O78, O114 and O207; in charge +4 and +3, N226, O78, O114 and O207; in charge +2 and +1, N226 and O50. The energies and levels of such a charge include that rearrangement.", "With the passivant: In charge +2 the atoms ended in different forms in HSE06 and r²SCAN, so part of their difference is one of structure.", "With the passivant: In HSE06's charge +5, +4, +3, +2 and +1 the stack has rebonded well beyond the defect, and an atom over 5 Å away has moved by over 1 Å. Its energy and levels include that rearrangement.", "With the passivant: In HSE06 the far atoms' potential fits the model of charge +5 and +4 poorly, so its correction is less sure.", "With the passivant: In charge +2 it lies 2.2 Å into the amorphous Hf₀.₅Zr₀.₅O₂ from interface 1, amorphous Hf₀.₅Zr₀.₅O₂ under amorphous SiO₂."], "conventions": "Edges, levels and orbitals count from each functional's own valence edge of amorphous Hf₀.₅Zr₀.₅O₂, where that layer comes nearest to the bare defect. A built-in field makes that edge vary with depth, which moves any energy that changes the charge. A binding energy is what it takes to remove the passivant, and a reaction energy is negative where passivation gives energy off. An energy at an edge or at mid-gap has the Fermi level there in amorphous Hf₀.₅Zr₀.₅O₂, and each defect in its lowest held charge. Atoms keep their numbers in the clean stack, added ones follow those, and z runs across the layers. Each near atom is at its periodic image nearest the defect, so a bond may cross the cell's edge. An IAO charge is an atom's charge in our DFT code's intrinsic atomic orbitals.", "band_edges_eV": {"HSE06": {"amorphous Hf₀.₅Zr₀.₅O₂": {"valence": 0.0, "conduction": 5.31}, "amorphous SiO₂": {"valence": -0.76, "conduction": 6.71}}, "HISS": {"amorphous Hf₀.₅Zr₀.₅O₂": {"valence": 0.0, "conduction": 6.11}, "amorphous SiO₂": {"valence": -0.87, "conduction": 7.67}}, "TASK": {"amorphous Hf₀.₅Zr₀.₅O₂": {"valence": 0.0, "conduction": 5.0}, "amorphous SiO₂": {"valence": -0.76, "conduction": 7.73}}, "r²SCAN": {"amorphous Hf₀.₅Zr₀.₅O₂": {"valence": 0.0, "conduction": 4.22}, "amorphous SiO₂": {"valence": -0.66, "conduction": 5.71}}}, "binding_energy_eV": {"against a free N atom": {"with both in charge +2": {"HSE06": 2.4, "HISS": 2.24, "r²SCAN": 2.49}, "with both in charge +1": {"HSE06": 4.03, "HISS": 3.82, "r²SCAN": 4.13}, "with both in charge 0": {"HSE06": 5.91, "HISS": 6.0, "r²SCAN": 6.07}, "at the valence edge": {"HSE06": 9.27, "HISS": 10.44, "r²SCAN": 7.08}, "at mid-gap": {"HSE06": 4.01, "HISS": 3.51, "r²SCAN": 4.86}, "at the conduction edge": {"HSE06": 9.23, "HISS": 9.44, "r²SCAN": 9.03}}}, "reaction_energy_at_mid-gap_eV": {"exchanging atoms with N₂ molecules": {"HSE06": 0.9, "HISS": 1.18, "r²SCAN": -0.08}, "from NH₃, giving off 3/2 H₂": {"HSE06": 2.01, "HISS": 2.4, "r²SCAN": 0.91}}, "effect on the gap of amorphous Hf₀.₅Zr₀.₅O₂": {"bare, it has a deep level in the gap; with the passivant, it has a deep level in the gap, but in charge +5 the passivant has left the vacancy, though the search didn't reach charge +7, which may be lower": ["HSE06", "HISS", "TASK", "r²SCAN"]}, "lowest_held_charges_as_the_Fermi_level_rises_through_that_gap": {"bare": {"HSE06": ["+2", "0"], "HISS": ["+2", "0"], "TASK": ["+2", "0"], "r²SCAN": ["+2", "0"]}, "passivated": {"HSE06": ["+5", "+4", "−1"], "HISS": ["+5", "+4", "−1"], "TASK": ["+5", "+4", "+3", "−1"], "r²SCAN": ["+5", "+4", "−1"]}}, "charge_transition_levels_eV": {"bare": {"+2/+1, which are never the lowest together in HSE06": {"HSE06": 4.11, "HISS": 4.61, "TASK": 3.79, "r²SCAN": 3.22}, "+2/0": {"HSE06": 3.94, "HISS": 4.49, "TASK": 3.61, "r²SCAN": 3.14}, "+1/0, which are never the lowest together in HSE06": {"HSE06": 3.77, "HISS": 4.37, "TASK": 3.44, "r²SCAN": 3.06}}, "passivated": {"+5/+4": {"HSE06": 1.6, "HISS": 1.96, "TASK": 0.9, "r²SCAN": 0.71}, "+4/+3, which are never the lowest together in HSE06": {"HSE06": 2.41, "HISS": 2.9, "TASK": 1.69, "r²SCAN": 1.66}, "+4/−1": {"HSE06": 2.33, "HISS": 2.83, "TASK": 1.74, "r²SCAN": 1.57}, "+3/+2, which are never the lowest together in HSE06": {"HSE06": 2.86, "HISS": 3.35, "TASK": 2.86, "r²SCAN": 2.22}, "+2/+1, which are never the lowest together in HSE06": {"HSE06": 2.48, "HISS": 3.04, "TASK": 1.59, "r²SCAN": 1.58}, "+1/0, which are never the lowest together in HSE06": {"HSE06": 1.89, "HISS": 2.19, "TASK": 1.28, "r²SCAN": 1.11}, "0/−1, which are never the lowest together in HSE06": {"HSE06": 1.99, "HISS": 2.66, "TASK": 1.29, "r²SCAN": 1.27}}}, "agreement_of_the_functionals": {"spread_of_the_binding_energy_at_mid-gap": "1.35 eV, or 34% of HSE06's binding energy", "all_give_the_reaction_with_the_elements_one_sign": false}, "bare_at_mid-gap_in_HSE06": [{"charge": "+2", "net_spin_moment_mu_B": 0, "atoms": [{"atom": "Hf24", "bonds_angstrom": {"O72": 1.947, "O191": 2.017, "O162": 2.036, "O195": 2.075, "O80": 2.076}, "iao_charge": 1.65, "iao_charge_in_the_clean_stack": 1.61}, {"atom": "Hf40", "bonds_angstrom": {"O46": 1.953, "O207": 2.058, "O114": 2.059, "O209": 2.078, "O198": 2.086}, "iao_charge": 1.69, "iao_charge_in_the_clean_stack": 1.68}, {"atom": "Hf20", "bonds_angstrom": {"O50": 1.998, "O195": 2.074, "O91": 2.1, "O69": 2.139, "O106": 2.15, "O109": 2.163}, "iao_charge": 1.52, "iao_charge_in_the_clean_stack": 1.57}, {"atom": "Zr3", "bonds_angstrom": {"O78": 1.927, "O80": 2.004, "O120": 2.026, "O79": 2.031, "O109": 2.173}, "iao_charge": 1.56, "iao_charge_in_the_clean_stack": 1.61}, {"atom": "O114", "bonds_angstrom": {"Hf40": 2.059, "Hf36": 2.072, "Zr25": 2.229}, "bond_angles_degrees": [102.7, 106.7, 108.6], "iao_charge": -0.8, "iao_charge_in_the_clean_stack": -0.82}, {"atom": "Hf10", "bonds_angstrom": {"O179": 1.926, "O215": 2.013, "O177": 2.016, "O91": 2.035, "O195": 2.383}, "iao_charge": 1.62, "iao_charge_in_the_clean_stack": 1.59}, {"atom": "O220", "bonds_angstrom": {"Zr17": 2.009, "Hf8": 2.127, "Zr25": 2.143}, "bond_angles_degrees": [105.3, 119.7, 122.9], "iao_charge": -0.79, "iao_charge_in_the_clean_stack": -0.8}, {"atom": "Zr17", "bonds_angstrom": {"O194": 1.951, "O220": 2.009, "O219": 2.037, "O56": 2.067, "O211": 2.113}, "iao_charge": 1.61, "iao_charge_in_the_clean_stack": 1.6}], "distances_across_the_defect_angstrom": {"Hf24–Hf20": 3.67, "Hf24–Hf40": 4.73, "Hf40–Hf20": 4.83}, "new_bonds_angstrom": {"Hf14–O171": 2.56, "Hf40–O209": 2.08}, "broken_bonds_angstrom": {"Zr3–O114": 3.23, "Hf10–O220": 3.08, "Zr17–O78": 3.18, "Zr33–O195": 3.03, "Hf40–O50": 3.15}, "largest_move_of_a_host_atom_angstrom": {"within 5 Å": 1.15, "beyond": 0.8}, "included_correction_for_periodic_images_eV": 0.15}], "passivated_in_HSE06": [{"charge": "+5", "net_spin_moment_mu_B": 0, "atoms": [{"atom": "N226", "bonds_angstrom": {"O114": 1.198, "O50": 1.314}, "bond_angles_degrees": [113.1], "iao_charge": 0.36}, {"atom": "Hf2", "bonds_angstrom": {"O103": 2.044, "O108": 2.044, "O105": 2.081, "O211": 2.117, "O120": 2.135, "O97": 2.289, "O101": 2.747}, "iao_charge": 1.54, "iao_charge_in_the_clean_stack": 1.52}, {"atom": "O89", "bonds_angstrom": {"Hf26": 1.963, "Zr31": 2.141, "Hf28": 2.398}, "bond_angles_degrees": [97.4, 103.1, 148.4], "iao_charge": -0.77, "iao_charge_in_the_clean_stack": -0.79}, {"atom": "Zr3", "bonds_angstrom": {"O78": 1.986, "O79": 2.042, "O80": 2.073, "O120": 2.141, "O109": 2.162, "O97": 2.175}, "iao_charge": 1.56, "iao_charge_in_the_clean_stack": 1.61}, {"atom": "O114", "bonds_angstrom": {"N226": 1.198, "Hf24": 2.314}, "bond_angles_degrees": [139.4], "iao_charge": -0.25, "iao_charge_in_the_clean_stack": -0.82}, {"atom": "Hf6", "bonds_angstrom": {"O107": 1.949, "O119": 2.029, "O77": 2.039, "O171": 2.19, "O191": 2.234, "O180": 2.347}, "iao_charge": 1.6, "iao_charge_in_the_clean_stack": 1.59}, {"atom": "O80", "bonds_angstrom": {"Hf24": 2.008, "Zr3": 2.073, "Hf20": 2.198}, "bond_angles_degrees": [108.1, 115.7, 136.1], "iao_charge": -0.78, "iao_charge_in_the_clean_stack": -0.81}, {"atom": "O98", "bonds_angstrom": {"Hf40": 2.028, "Hf34": 2.057, "Hf14": 2.103}, "bond_angles_degrees": [105.8, 113.5, 129.0], "iao_charge": -0.76, "iao_charge_in_the_clean_stack": -0.76}], "new_bonds_angstrom": {"Hf2–O101": 2.75, "Zr3–O97": 2.17, "Hf6–O180": 2.35, "Zr9–O64": 2.63, "Zr9–O100": 2.34, "Hf14–O171": 2.21, "Zr17–O106": 2.79, "Hf20–O80": 2.2, "Hf24–O114": 2.31, "Hf24–O207": 2.8, "Zr25–O56": 2.42, "Zr25–O97": 2.27, "Hf28–O89": 2.4, "Zr29–O211": 2.32, "Zr35–O120": 2.41, "Hf36–O78": 2.13, "Zr37–O186": 2.43, "Hf40–O98": 2.03, "Hf40–O209": 2.06, "O44–Si136": 1.71, "O50–N226": 1.31, "O114–N226": 1.2}, "broken_bonds_angstrom": {"Hf2–O89": 2.99, "Zr3–O114": 4.99, "Hf6–O80": 3.43, "Hf6–O98": 3.53, "Zr7–O211": 3.21, "Zr9–O204": 3.37, "Zr11–O69": 3.13, "Zr17–O78": 4.53, "Zr21–O102": 3.05, "Hf24–O195": 3.13, "Zr25–O114": 6.52, "Zr25–O177": 3.12, "Zr29–O97": 3.35, "Hf36–O114": 4.81, "Zr37–O184": 3.14, "Hf40–O114": 3.68, "Si136–O207": 3.98}, "largest_move_of_a_host_atom_angstrom": {"within 5 Å": 4.45, "beyond": 1.85}, "localised_orbitals": [{"eV": 3.23, "spin": "both", "filling": 0.0, "share_on_the_near_atoms": 0.96, "largest_shares": {"N226": 0.48, "O114": 0.26, "O50": 0.12}}], "included_correction_for_periodic_images_eV": 0.38}, {"charge": "+4", "net_spin_moment_mu_B": 1, "atoms": [{"atom": "N226", "bonds_angstrom": {"O114": 1.124, "Hf24": 2.332}, "bond_angles_degrees": [160.2], "iao_charge": 0.13}, {"atom": "O114", "bonds_angstrom": {"N226": 1.124}, "iao_charge": 0.04, "iao_charge_in_the_clean_stack": -0.82}, {"atom": "Hf2", "bonds_angstrom": {"O108": 2.037, "O103": 2.05, "O105": 2.079, "O211": 2.114, "O120": 2.123, "O97": 2.292, "O101": 2.744}, "iao_charge": 1.53, "iao_charge_in_the_clean_stack": 1.52}, {"atom": "O89", "bonds_angstrom": {"Hf26": 1.964, "Zr31": 2.143, "Hf28": 2.385}, "bond_angles_degrees": [98.1, 103.6, 148.3], "iao_charge": -0.77, "iao_charge_in_the_clean_stack": -0.79}, {"atom": "Zr3", "bonds_angstrom": {"O78": 1.991, "O80": 2.04, "O79": 2.045, "O120": 2.13, "O109": 2.173, "O97": 2.183}, "iao_charge": 1.55, "iao_charge_in_the_clean_stack": 1.61}, {"atom": "Hf6", "bonds_angstrom": {"O107": 1.961, "O119": 2.012, "O77": 2.035, "O171": 2.22, "O191": 2.24, "O180": 2.375}, "iao_charge": 1.6, "iao_charge_in_the_clean_stack": 1.59}, {"atom": "O80", "bonds_angstrom": {"Hf24": 1.989, "Zr3": 2.04, "Hf20": 2.248}, "bond_angles_degrees": [108.7, 115.0, 133.7], "iao_charge": -0.76, "iao_charge_in_the_clean_stack": -0.81}, {"atom": "O98", "bonds_angstrom": {"Hf14": 2.063, "Hf34": 2.082, "Hf40": 2.09}, "bond_angles_degrees": [105.2, 105.7, 112.1], "iao_charge": -0.77, "iao_charge_in_the_clean_stack": -0.76}], "new_bonds_angstrom": {"Hf2–O101": 2.74, "Zr3–O97": 2.18, "Hf6–O180": 2.38, "Zr9–O64": 2.53, "Zr9–O100": 2.38, "Hf14–O171": 2.22, "Zr17–O106": 2.75, "Hf20–O80": 2.25, "Hf24–O207": 2.38, "Hf24–N226": 2.33, "Zr25–O56": 2.4, "Zr25–O97": 2.23, "Hf28–O89": 2.39, "Zr29–O211": 2.3, "Zr35–O120": 2.39, "Hf36–O78": 2.14, "Zr37–O186": 2.43, "Hf40–O98": 2.09, "Hf40–O209": 2.22, "O44–Si136": 1.7, "O114–N226": 1.12}, "broken_bonds_angstrom": {"Hf2–O89": 3.02, "Zr3–O114": 5.88, "Hf6–O80": 3.38, "Hf6–O98": 3.3, "Zr7–O211": 3.22, "Zr9–O204": 3.34, "Zr17–O78": 4.5, "Zr21–O102": 3.02, "Hf24–O195": 3.28, "Zr25–O114": 6.56, "Zr25–O177": 3.19, "Zr29–O97": 3.33, "Hf36–O114": 5.72, "Zr37–O184": 3.18, "Hf40–O114": 3.66, "Si136–O207": 4.02}, "largest_move_of_a_host_atom_angstrom": {"within 5 Å": 5.27, "beyond": 1.83}, "hirshfeld_spins": {"N226": 0.48, "O114": 0.38}, "hyperfine_couplings_MHz": [{"atom": "O114", "isotope": "O-17", "isotropic": -30.4, "principal_values": [-181.7, 44.9, 45.7]}, {"atom": "N226", "isotope": "N-14", "isotropic": 12.9, "principal_values": [-18.5, -18.0, 75.1]}, {"atom": "Hf24", "isotope": "Hf-177", "isotropic": 10.5, "principal_values": [8.4, 9.4, 13.7]}, {"atom": "O195", "isotope": "O-17", "isotropic": -5.4, "principal_values": [-9.9, -3.3, -3.1]}], "localised_orbitals": [{"eV": 0.25, "spin": "up", "filling": 1.0, "share_on_the_near_atoms": 0.97, "largest_shares": {"N226": 0.48, "O114": 0.35}}, {"eV": 3.28, "spin": "up", "filling": 0.0, "share_on_the_near_atoms": 0.97, "largest_shares": {"N226": 0.51, "O114": 0.33}}, {"eV": 3.62, "spin": "down", "filling": 0.0, "share_on_the_near_atoms": 0.96, "largest_shares": {"N226": 0.47, "O114": 0.31}}, {"eV": 3.86, "spin": "down", "filling": 0.0, "share_on_the_near_atoms": 0.96, "largest_shares": {"N226": 0.45, "O114": 0.32}}], "included_correction_for_periodic_images_eV": 0.28}, {"charge": "+3", "net_spin_moment_mu_B": 2, "atoms": [{"atom": "N226", "bonds_angstrom": {"O114": 1.194, "Hf24": 2.101, "Hf20": 2.629}, "bond_angles_degrees": [91.2, 109.0, 156.6], "iao_charge": -0.18}, {"atom": "O114", "bonds_angstrom": {"N226": 1.194}, "iao_charge": -0.15, "iao_charge_in_the_clean_stack": -0.82}, {"atom": "Hf2", "bonds_angstrom": {"O108": 2.031, "O103": 2.058, "O105": 2.079, "O120": 2.114, "O211": 2.126, "O97": 2.258, "O101": 2.795}, "iao_charge": 1.52, "iao_charge_in_the_clean_stack": 1.52}, {"atom": "O89", "bonds_angstrom": {"Hf26": 1.965, "Zr31": 2.145, "Hf28": 2.369}, "bond_angles_degrees": [98.8, 104.0, 147.9], "iao_charge": -0.78, "iao_charge_in_the_clean_stack": -0.79}, {"atom": "Zr3", "bonds_angstrom": {"O78": 1.991, "O80": 2.0, "O79": 2.036, "O120": 2.14, "O109": 2.177, "O97": 2.216}, "iao_charge": 1.54, "iao_charge_in_the_clean_stack": 1.61}, {"atom": "Hf6", "bonds_angstrom": {"O107": 1.949, "O119": 1.997, "O77": 2.042, "O191": 2.186, "O171": 2.227, "O180": 2.538}, "iao_charge": 1.59, "iao_charge_in_the_clean_stack": 1.59}, {"atom": "O80", "bonds_angstrom": {"Zr3": 2.0, "Hf24": 2.041, "Hf20": 2.236}, "bond_angles_degrees": [105.1, 109.7, 144.4], "iao_charge": -0.77, "iao_charge_in_the_clean_stack": -0.81}, {"atom": "O98", "bonds_angstrom": {"Hf14": 2.037, "Hf34": 2.099, "Hf40": 2.176}, "bond_angles_degrees": [101.1, 106.9, 109.3], "iao_charge": -0.79, "iao_charge_in_the_clean_stack": -0.76}], "new_bonds_angstrom": {"Hf2–O101": 2.8, "Zr3–O97": 2.22, "Hf6–O180": 2.54, "Zr9–O64": 2.53, "Zr9–O100": 2.32, "Hf14–O171": 2.22, "Zr17–O106": 2.76, "Hf20–O80": 2.24, "Hf20–N226": 2.63, "Hf24–N226": 2.1, "Zr25–O56": 2.39, "Zr25–O97": 2.25, "Hf28–O89": 2.37, "Zr29–O211": 2.32, "Zr35–O120": 2.39, "Hf36–O78": 2.14, "Zr37–O186": 2.43, "Hf40–O98": 2.18, "Hf40–O209": 2.21, "O44–Si136": 1.7, "O114–N226": 1.19}, "broken_bonds_angstrom": {"Hf2–O89": 3.01, "Zr3–O114": 5.7, "Hf6–O80": 3.41, "Hf6–O98": 3.11, "Zr7–O211": 3.22, "Zr9–O204": 3.33, "Hf10–O220": 2.99, "Zr11–O69": 2.93, "Zr17–O78": 4.44, "Zr21–O102": 2.97, "Hf24–O195": 2.9, "Zr25–O114": 6.59, "Zr25–O177": 3.3, "Zr29–O97": 3.28, "Hf36–O114": 5.57, "Zr37–O184": 3.15, "Hf40–O114": 3.62, "Si136–O207": 3.78}, "largest_move_of_a_host_atom_angstrom": {"within 5 Å": 5.09, "beyond": 1.14}, "hirshfeld_spins": {"N226": 0.82, "O114": 0.78, "Hf24": 0.16}, "hyperfine_couplings_MHz": [{"atom": "O114", "isotope": "O-17", "isotropic": -33.6, "principal_values": [-79.2, -63.4, 41.8]}, {"atom": "N226", "isotope": "N-14", "isotropic": 10.3, "principal_values": [-13.7, 17.1, 27.5]}, {"atom": "Hf20", "isotope": "Hf-177", "isotropic": 10.6, "principal_values": [8.9, 9.0, 13.8]}, {"atom": "Hf24", "isotope": "Hf-177", "isotropic": 7.3, "principal_values": [3.6, 7.8, 10.5]}], "localised_orbitals": [{"eV": 1.38, "spin": "up", "filling": 1.0, "share_on_the_near_atoms": 0.96, "largest_shares": {"N226": 0.44, "O114": 0.35}}, {"eV": 1.75, "spin": "up", "filling": 1.0, "share_on_the_near_atoms": 0.98, "largest_shares": {"N226": 0.48, "O114": 0.34}}, {"eV": 4.63, "spin": "down", "filling": 0.0, "share_on_the_near_atoms": 0.86, "largest_shares": {"O114": 0.29, "N226": 0.27, "Hf24": 0.1, "Hf20": 0.1}}], "included_correction_for_periodic_images_eV": -0.06}, {"charge": "+2", "net_spin_moment_mu_B": 1, "atoms": [{"atom": "N226", "bonds_angstrom": {"O50": 1.301, "Hf34": 2.165, "Hf20": 2.208}, "bond_angles_degrees": [105.6, 123.3, 124.3], "iao_charge": -0.37}, {"atom": "O50", "bonds_angstrom": {"N226": 1.301, "Hf40": 2.064}, "bond_angles_degrees": [136.5], "iao_charge": -0.38, "iao_charge_in_the_clean_stack": -0.78}, {"atom": "Zr1", "bonds_angstrom": {"O210": 1.923, "O224": 2.007, "O47": 2.079, "O215": 2.089, "O43": 2.143}, "iao_charge": 1.64, "iao_charge_in_the_clean_stack": 1.63}, {"atom": "O79", "bonds_angstrom": {"Zr3": 2.016, "Zr35": 2.152, "Hf6": 2.187}, "bond_angles_degrees": [100.8, 104.8, 114.6], "iao_charge": -0.79, "iao_charge_in_the_clean_stack": -0.76}, {"atom": "Zr3", "bonds_angstrom": {"O78": 1.903, "O79": 2.016, "O109": 2.09, "O80": 2.094, "O120": 2.135}, "iao_charge": 1.56, "iao_charge_in_the_clean_stack": 1.61}, {"atom": "O114", "bonds_angstrom": {"Hf36": 2.044, "Hf40": 2.106, "Zr25": 2.164}, "bond_angles_degrees": [105.3, 106.2, 110.0], "iao_charge": -0.78, "iao_charge_in_the_clean_stack": -0.82}, {"atom": "Hf6", "bonds_angstrom": {"O107": 2.027, "O119": 2.083, "O98": 2.126, "O171": 2.14, "O77": 2.177, "O79": 2.187, "O191": 2.416}, "iao_charge": 1.55, "iao_charge_in_the_clean_stack": 1.59}, {"atom": "O80", "bonds_angstrom": {"Hf24": 1.951, "Zr3": 2.094, "Hf20": 2.235}, "bond_angles_degrees": [105.7, 122.9, 129.1], "iao_charge": -0.76, "iao_charge_in_the_clean_stack": -0.81}], "new_bonds_angstrom": {"Hf6–O79": 2.19, "Hf14–O171": 2.61, "Hf20–O80": 2.23, "Hf20–N226": 2.21, "Hf34–N226": 2.16, "Zr35–O120": 2.36, "Hf40–O209": 2.12, "O50–N226": 1.3}, "broken_bonds_angstrom": {"Zr1–O79": 3.11, "Zr3–O114": 3.1, "Hf6–O80": 3.59, "Zr17–O78": 3.34, "Hf20–O50": 3.13, "Hf24–O195": 2.93, "Hf34–O50": 3.08, "Zr35–O43": 3.18}, "largest_move_of_a_host_atom_angstrom": {"within 5 Å": 1.48, "beyond": 1.22}, "hirshfeld_spins": {"N226": 0.52, "O50": 0.3}, "hyperfine_couplings_MHz": [{"atom": "O50", "isotope": "O-17", "isotropic": -39.6, "principal_values": [-145.3, 11.3, 15.3]}, {"atom": "N226", "isotope": "N-14", "isotropic": 22.0, "principal_values": [-9.2, -7.1, 82.4]}, {"atom": "Hf40", "isotope": "Hf-177", "isotropic": 17.6, "principal_values": [15.2, 15.5, 21.9]}, {"atom": "Hf20", "isotope": "Hf-177", "isotropic": -16.6, "principal_values": [-18.1, -16.8, -14.9]}], "localised_orbitals": [{"eV": 0.69, "spin": "up", "filling": 1.0, "share_on_the_near_atoms": 0.94, "largest_shares": {"N226": 0.49, "O50": 0.32}}, {"eV": 0.89, "spin": "up", "filling": 1.0, "share_on_the_near_atoms": 0.91, "largest_shares": {"N226": 0.42, "O50": 0.34}}, {"eV": 1.21, "spin": "down", "filling": 1.0, "share_on_the_near_atoms": 0.92, "largest_shares": {"N226": 0.43, "O50": 0.33}}, {"eV": 3.84, "spin": "down", "filling": 0.0, "share_on_the_near_atoms": 0.93, "largest_shares": {"N226": 0.44, "O50": 0.23}}], "included_correction_for_periodic_images_eV": 0.09}, {"charge": "+1", "net_spin_moment_mu_B": 0, "atoms": [{"atom": "N226", "bonds_angstrom": {"O50": 1.491, "Hf40": 2.17, "Hf20": 2.207, "Hf34": 2.291}, "bond_angles_degrees": [77.3, 78.4, 95.2, 120.9, 142.0, 143.0], "iao_charge": -0.61}, {"atom": "Zr1", "bonds_angstrom": {"O210": 1.919, "O224": 1.989, "O47": 2.068, "O215": 2.105, "O43": 2.166}, "iao_charge": 1.64, "iao_charge_in_the_clean_stack": 1.63}, {"atom": "O79", "bonds_angstrom": {"Zr3": 2.033, "Zr35": 2.099, "Hf6": 2.213}, "bond_angles_degrees": [103.9, 106.3, 118.1], "iao_charge": -0.78, "iao_charge_in_the_clean_stack": -0.76}, {"atom": "Hf6", "bonds_angstrom": {"O107": 2.046, "O119": 2.1, "O98": 2.145, "O77": 2.175, "O79": 2.213, "O171": 2.219, "O191": 2.397}, "iao_charge": 1.6, "iao_charge_in_the_clean_stack": 1.59}, {"atom": "O80", "bonds_angstrom": {"Hf24": 1.977, "Zr3": 1.994, "Hf20": 2.198}, "bond_angles_degrees": [100.0, 113.3, 139.3], "iao_charge": -0.75, "iao_charge_in_the_clean_stack": -0.81}, {"atom": "Zr9", "bonds_angstrom": {"O160": 2.035, "O184": 2.062, "O56": 2.091, "O163": 2.108, "O113": 2.126, "O100": 2.719, "O64": 2.815}, "iao_charge": 1.65, "iao_charge_in_the_clean_stack": 1.63}, {"atom": "O204", "bonds_angstrom": {"Hf12": 2.042, "Zr13": 2.092, "Zr11": 2.214}, "bond_angles_degrees": [92.7, 127.8, 135.2], "iao_charge": -0.78, "iao_charge_in_the_clean_stack": -0.8}, {"atom": "Zr17", "bonds_angstrom": {"O194": 1.95, "O56": 2.024, "O219": 2.025, "O220": 2.059, "O211": 2.116}, "iao_charge": 1.6, "iao_charge_in_the_clean_stack": 1.6}], "new_bonds_angstrom": {"Hf6–O79": 2.21, "Zr9–O64": 2.81, "Zr9–O100": 2.72, "Hf14–O171": 2.39, "Hf20–O80": 2.2, "Hf20–N226": 2.21, "Hf24–O50": 2.31, "Hf34–N226": 2.29, "Zr35–O120": 2.35, "Hf40–O209": 2.29, "Hf40–N226": 2.17, "O50–N226": 1.49}, "broken_bonds_angstrom": {"Zr1–O79": 3.11, "Hf6–O80": 3.2, "Zr9–O204": 2.97, "Zr17–O78": 3.09, "Hf34–O50": 3.59, "Zr35–O43": 3.17}, "largest_move_of_a_host_atom_angstrom": {"within 5 Å": 2.11, "beyond": 1.16}, "localised_orbitals": [{"eV": -0.04, "spin": "both", "filling": 1.0, "share_on_the_near_atoms": 0.82, "largest_shares": {"N226": 0.36, "O50": 0.22}}, {"eV": 1.11, "spin": "both", "filling": 1.0, "share_on_the_near_atoms": 0.95, "largest_shares": {"N226": 0.5, "O50": 0.29}}], "included_correction_for_periodic_images_eV": 0.03}, {"charge": "0", "net_spin_moment_mu_B": 1, "atoms": [{"atom": "N226", "bonds_angstrom": {"Hf40": 2.14, "Hf24": 2.154, "Hf20": 2.191}, "bond_angles_degrees": [99.4, 127.5, 129.2], "iao_charge": -0.69}, {"atom": "Zr9", "bonds_angstrom": {"O160": 2.017, "O184": 2.047, "O56": 2.054, "O163": 2.146, "O113": 2.196, "O100": 2.64}, "iao_charge": 1.65, "iao_charge_in_the_clean_stack": 1.63}, {"atom": "O204", "bonds_angstrom": {"Hf12": 2.052, "Zr13": 2.068, "Zr11": 2.184}, "bond_angles_degrees": [91.5, 129.8, 135.0], "iao_charge": -0.79, "iao_charge_in_the_clean_stack": -0.8}, {"atom": "Zr11", "bonds_angstrom": {"O181": 1.99, "O84": 2.024, "O163": 2.122, "O194": 2.147, "O204": 2.184, "O65": 2.241}, "iao_charge": 1.63, "iao_charge_in_the_clean_stack": 1.64}, {"atom": "O69", "bonds_angstrom": {"Hf20": 2.075, "Hf34": 2.113, "Hf8": 2.147}, "bond_angles_degrees": [98.7, 102.4, 118.8], "iao_charge": -0.79, "iao_charge_in_the_clean_stack": -0.83}, {"atom": "Hf20", "bonds_angstrom": {"O69": 2.075, "O195": 2.089, "O106": 2.096, "O91": 2.117, "O109": 2.14, "N226": 2.191}, "iao_charge": 1.51, "iao_charge_in_the_clean_stack": 1.57}, {"atom": "O50", "bonds_angstrom": {"Hf40": 1.995, "Hf34": 2.059, "Hf14": 2.196}, "bond_angles_degrees": [94.0, 110.7, 150.8], "iao_charge": -0.76, "iao_charge_in_the_clean_stack": -0.78}], "new_bonds_angstrom": {"Zr9–O100": 2.64, "Hf14–O50": 2.2, "Hf20–N226": 2.19, "Hf24–N226": 2.15, "Hf40–N226": 2.14}, "broken_bonds_angstrom": {"Zr9–O204": 3.01, "Zr11–O69": 3.21, "Hf20–O50": 3.24}, "largest_move_of_a_host_atom_angstrom": {"within 5 Å": 0.76, "beyond": 0.37}, "hirshfeld_spins": {"N226": 0.75}, "hyperfine_couplings_MHz": [{"atom": "N226", "isotope": "N-14", "isotropic": 20.1, "principal_values": [-17.5, -17.3, 95.1]}, {"atom": "O114", "isotope": "O-17", "isotropic": -28.4, "principal_values": [-46.0, -19.6, -19.5]}, {"atom": "Hf40", "isotope": "Hf-177", "isotropic": -27.6, "principal_values": [-28.7, -27.8, -26.4]}, {"atom": "Hf24", "isotope": "Hf-177", "isotropic": -21.0, "principal_values": [-23.3, -21.8, -18.0]}], "localised_orbitals": [{"eV": 0.04, "spin": "down", "filling": 1.0, "share_on_the_near_atoms": 0.68, "largest_shares": {"N226": 0.4, "O50": 0.15, "O98": 0.11}}, {"eV": 3.09, "spin": "down", "filling": 0.0, "share_on_the_near_atoms": 0.96, "largest_shares": {"N226": 0.65}}], "included_correction_for_periodic_images_eV": 0.0}, {"charge": "−1", "net_spin_moment_mu_B": 0, "atoms": [{"atom": "N226", "bonds_angstrom": {"Hf40": 2.01, "Hf24": 2.042, "Hf20": 2.047}, "bond_angles_degrees": [101.9, 125.7, 126.8], "iao_charge": -0.9}, {"atom": "Zr9", "bonds_angstrom": {"O160": 2.009, "O56": 2.05, "O184": 2.059, "O163": 2.144, "O113": 2.224, "O100": 2.564}, "iao_charge": 1.65, "iao_charge_in_the_clean_stack": 1.63}, {"atom": "O204", "bonds_angstrom": {"Hf12": 2.048, "Zr13": 2.061, "Zr11": 2.189}, "bond_angles_degrees": [91.3, 131.2, 134.5], "iao_charge": -0.79, "iao_charge_in_the_clean_stack": -0.8}, {"atom": "Zr11", "bonds_angstrom": {"O181": 1.99, "O84": 2.02, "O163": 2.105, "O194": 2.157, "O204": 2.189, "O65": 2.255}, "iao_charge": 1.63, "iao_charge_in_the_clean_stack": 1.64}, {"atom": "O69", "bonds_angstrom": {"Hf34": 2.098, "Hf20": 2.1, "Hf8": 2.128}, "bond_angles_degrees": [99.1, 102.5, 116.2], "iao_charge": -0.8, "iao_charge_in_the_clean_stack": -0.83}, {"atom": "Hf20", "bonds_angstrom": {"N226": 2.047, "O69": 2.1, "O195": 2.101, "O91": 2.126, "O109": 2.182, "O106": 2.196}, "iao_charge": 1.46, "iao_charge_in_the_clean_stack": 1.57}, {"atom": "O50", "bonds_angstrom": {"Hf40": 1.995, "Hf34": 2.053, "Hf14": 2.191}, "bond_angles_degrees": [94.8, 113.7, 147.0], "iao_charge": -0.75, "iao_charge_in_the_clean_stack": -0.78}], "new_bonds_angstrom": {"Zr9–O100": 2.56, "Hf14–O50": 2.19, "Hf20–N226": 2.05, "Hf24–N226": 2.04, "Hf40–N226": 2.01}, "broken_bonds_angstrom": {"Zr9–O204": 3.04, "Zr11–O69": 3.22, "Hf20–O50": 3.11}, "largest_move_of_a_host_atom_angstrom": {"within 5 Å": 0.71, "beyond": 0.36}, "localised_orbitals": [{"eV": -0.04, "spin": "both", "filling": 1.0, "share_on_the_near_atoms": 0.49, "largest_shares": {"N226": 0.24, "O80": 0.06, "O97": 0.06, "O195": 0.05}}, {"eV": 0.41, "spin": "both", "filling": 1.0, "share_on_the_near_atoms": 0.76, "largest_shares": {"N226": 0.47, "O50": 0.14}}, {"eV": 1.02, "spin": "both", "filling": 1.0, "share_on_the_near_atoms": 0.94, "largest_shares": {"N226": 0.62}}], "included_correction_for_periodic_images_eV": 0.04, "near_atoms_angstrom": {"N226": [0.08, -0.01, 0.01], "Hf40": [-1.39, 1.27, 0.52], "Hf24": [0.2, -1.99, 0.49], "Hf20": [1.2, 0.08, -1.7], "O114": [-2.59, -0.27, -0.68], "O50": [-0.68, 2.44, -0.94], "O195": [2.09, -1.67, -0.95], "O162": [-1.64, -1.9, 1.42], "O80": [-0.52, -2.44, -1.45], "O46": [-0.58, 2.12, 2.15], "O109": [-0.48, -0.09, -3.08], "O91": [3.01, 0.72, -0.79], "O72": [1.47, -2.16, 1.98], "Zr3": [-2.08, -1.52, -2.44], "O69": [1.65, 1.94, -2.56], "O207": [-3.03, 0.54, 2.07], "O49": [1.03, 0.79, 3.7], "Hf34": [0.86, 3.63, -1.6], "O106": [2.04, -0.93, -3.46], "Hf14": [-2.24, 3.54, -2.02], "Hf8": [3.7, 2.2, -2.05], "O84": [0.55, 2.52, -5.38], "O163": [3.91, 2.82, -4.03], "O100": [-5.28, 2.81, -2.01], "O160": [-3.4, 4.27, -3.76], "Zr11": [2.56, 2.49, -5.61], "O194": [3.59, 0.6, -5.78], "O56": [-4.87, 1.48, -4.93], "O181": [2.18, 4.44, -5.63], "Zr9": [-5.1, 3.47, -4.48], "O65": [1.89, 1.6, -7.57], "O113": [-4.06, 3.28, -6.44], "O204": [4.25, 2.81, -6.96], "Hf12": [3.83, 1.08, -7.97], "O184": [5.32, 5.13, -5.55], "Zr13": [5.39, 4.45, -7.48]}}], "higher_forms_with_the_passivant": {"charge +5": {"HSE06": [{"eV_higher": 0.33, "net_spin_moment_mu_B": 0, "new_bonds_angstrom": {"Hf2–O101": 2.72, "Zr3–O97": 2.16, "Hf6–O180": 2.37, "Zr9–O64": 2.54, "Zr9–O100": 2.41, "Hf10–O210": 2.49, "Hf14–O171": 2.21, "Zr17–O106": 2.79, "Hf20–O80": 2.22, "Hf24–O207": 2.27, "Zr25–O56": 2.4, "Zr25–O97": 2.25, "Hf28–O89": 2.41, "Zr29–O211": 2.3, "Zr35–O120": 2.36, "Hf36–O78": 2.12, "Zr37–O186": 2.43, "Hf40–O98": 2.07, "Hf40–O209": 2.25, "O44–Si136": 1.71, "O114–N226": 1.09}, "broken_bonds_angstrom": {"Hf2–O89": 3.0, "Zr3–O114": 5.9, "Hf6–O80": 3.4, "Hf6–O98": 3.28, "Zr7–O211": 3.22, "Zr9–O204": 3.35, "Zr11–O69": 2.97, "Zr17–O78": 4.57, "Zr21–O102": 3.06, "Hf24–O195": 3.52, "Zr25–O114": 6.31, "Zr25–O177": 2.99, "Zr29–O97": 3.37, "Hf36–O114": 5.57, "Zr37–O184": 3.18, "Hf40–O114": 3.92, "Si136–O207": 4.04}}], "r²SCAN": [{"eV_higher": 0.07, "net_spin_moment_mu_B": 0, "new_bonds_angstrom": {"Hf2–O101": 2.73, "Zr3–O97": 2.19, "Hf6–O180": 2.39, "Zr9–O64": 2.54, "Zr9–O100": 2.4, "Hf14–O171": 2.22, "Zr17–O106": 2.73, "Hf20–O80": 2.21, "Hf24–O207": 2.29, "Zr25–O56": 2.4, "Zr25–O97": 2.25, "Hf28–O89": 2.44, "Zr29–O211": 2.32, "Zr35–O120": 2.36, "Hf36–O78": 2.12, "Zr37–O186": 2.44, "Hf40–O98": 2.07, "Hf40–O209": 2.21, "O44–Si136": 1.7, "O114–N226": 1.1}, "broken_bonds_angstrom": {"Hf2–O89": 2.96, "Zr3–O114": 5.86, "Hf6–O80": 3.41, "Hf6–O98": 3.31, "Zr7–O211": 3.2, "Zr9–O204": 3.35, "Zr11–O69": 2.95, "Zr17–O78": 4.58, "Zr21–O102": 3.03, "Hf24–O195": 3.42, "Zr25–O114": 6.45, "Zr25–O177": 3.02, "Zr29–O97": 3.36, "Hf36–O114": 5.75, "Zr37–O184": 3.16, "Hf40–O114": 3.83, "Si136–O207": 4.04}}, {"eV_higher": 0.13, "net_spin_moment_mu_B": 0, "new_bonds_angstrom": {"Hf2–O101": 2.72, "Zr3–O97": 2.18, "Hf6–O180": 2.34, "Zr9–O64": 2.59, "Zr9–O100": 2.36, "Hf14–O171": 2.22, "Zr17–O106": 2.74, "Hf20–O80": 2.2, "Hf24–O207": 2.4, "Hf24–N226": 2.51, "Zr25–O56": 2.45, "Zr25–O97": 2.26, "Hf28–O89": 2.42, "Zr29–O211": 2.34, "Zr35–O120": 2.39, "Hf36–O78": 2.13, "Zr37–O186": 2.45, "Hf40–O98": 2.03, "Hf40–O209": 2.09, "O44–Si136": 1.71, "O50–N226": 1.47, "O114–N226": 1.15}, "broken_bonds_angstrom": {"Hf2–O89": 2.97, "Zr3–O114": 5.82, "Hf6–O80": 3.4, "Hf6–O98": 3.48, "Zr7–O211": 3.19, "Zr9–O204": 3.37, "Zr11–O69": 3.1, "Zr17–O78": 4.58, "Zr21–O102": 3.04, "Hf24–O195": 3.27, "Zr25–O114": 6.57, "Zr25–O177": 3.04, "Zr29–O97": 3.37, "Hf36–O114": 5.64, "Zr37–O184": 3.14, "Hf40–O114": 3.62, "Si136–O207": 4.01}}]}, "charge +4": {"r²SCAN": [{"eV_higher": 0.37, "net_spin_moment_mu_B": 1, "new_bonds_angstrom": {"Hf2–O101": 2.7, "Zr3–O97": 2.21, "Hf6–O180": 2.38, "Hf8–O71": 2.79, "Zr9–O64": 2.51, "Zr9–O100": 2.37, "Hf14–O171": 2.22, "Zr17–O106": 2.7, "Hf20–O80": 2.23, "Hf24–O114": 2.4, "Hf24–O207": 2.38, "Zr25–O56": 2.4, "Zr25–O97": 2.22, "Hf28–O89": 2.42, "Zr29–O211": 2.31, "Zr35–O120": 2.37, "Hf36–O78": 2.12, "Zr37–O186": 2.44, "Hf40–O98": 2.1, "Hf40–O209": 2.21, "O44–Si136": 1.7, "O114–N226": 1.15}, "broken_bonds_angstrom": {"Hf2–O89": 3.02, "Zr3–O114": 4.99, "Hf6–O80": 3.42, "Hf6–O98": 3.27, "Zr7–O211": 3.21, "Zr9–O204": 3.33, "Zr17–O78": 4.53, "Zr21–O102": 2.98, "Hf24–O195": 3.25, "Zr25–O114": 6.57, "Zr25–O177": 3.22, "Zr29–O97": 3.35, "Hf36–O114": 4.92, "Zr37–O184": 3.15, "Hf40–O114": 3.43, "Si136–O207": 4.02}}, {"eV_higher": 0.93, "net_spin_moment_mu_B": 1, "new_bonds_angstrom": {"Zr3–O97": 2.23, "Zr9–O100": 2.78, "Hf10–O210": 2.29, "Hf14–O171": 2.23, "Hf24–N226": 2.37, "Zr25–O97": 2.81, "Hf28–O89": 2.35, "Zr35–O120": 2.68, "Hf36–O78": 2.06, "Zr37–O186": 2.63, "Hf40–O98": 2.21, "Hf40–O209": 2.23, "O44–Si136": 1.71, "O114–N226": 1.14}, "broken_bonds_angstrom": {"Hf2–O89": 2.92, "Zr3–O114": 5.73, "Hf6–O98": 2.94, "Zr9–O204": 2.96, "Hf10–O195": 3.19, "Hf10–O220": 2.95, "Zr17–O78": 4.77, "Zr21–O102": 2.95, "Zr25–O114": 6.47, "Zr29–O97": 3.31, "Hf36–O114": 5.12, "Zr39–O105": 2.98, "Hf40–O114": 3.56, "Si136–O207": 3.69}}, {"eV_higher": 1.13, "net_spin_moment_mu_B": 1, "new_bonds_angstrom": {"Zr3–O97": 2.24, "Zr9–O64": 2.82, "Zr9–O100": 2.77, "Hf10–O210": 2.28, "Hf14–O171": 2.23, "Hf24–O114": 2.41, "Zr25–O97": 2.81, "Hf28–O89": 2.34, "Zr35–O120": 2.68, "Hf36–O78": 2.06, "Zr37–O186": 2.63, "Hf40–O98": 2.21, "Hf40–O209": 2.22, "O44–Si136": 1.71, "O114–N226": 1.15}, "broken_bonds_angstrom": {"Hf2–O89": 2.94, "Zr3–O114": 5.05, "Hf6–O98": 2.93, "Zr9–O204": 2.98, "Hf10–O195": 3.2, "Hf10–O220": 2.98, "Zr17–O78": 4.78, "Zr21–O102": 2.95, "Zr25–O114": 5.95, "Zr29–O97": 3.32, "Zr33–O195": 2.91, "Hf36–O114": 4.05, "Zr39–O105": 2.98, "Hf40–O114": 3.31, "Si136–O207": 3.65}}, {"eV_higher": 1.64, "net_spin_moment_mu_B": 1, "new_bonds_angstrom": {"Zr3–O97": 2.21, "Hf10–O210": 2.36, "Hf14–O171": 2.31, "Hf20–N226": 2.29, "Hf24–O114": 2.27, "Zr35–O120": 2.4, "Hf36–O78": 2.07, "Zr37–O186": 2.52, "Hf38–O73": 2.55, "Hf38–O103": 2.82, "Hf40–O209": 2.08, "O44–Si136": 1.87, "O50–N226": 1.36, "O114–N226": 1.33}, "broken_bonds_angstrom": {"Zr3–O114": 3.86, "Zr9–O204": 2.97, "Hf10–O220": 3.21, "Zr11–O69": 3.2, "Zr17–O78": 4.9, "Hf20–O50": 3.18, "Zr25–O114": 4.44, "Zr29–O97": 3.19, "Hf36–O114": 3.31, "Hf38–O109": 3.07}}, {"eV_higher": 2.32, "net_spin_moment_mu_B": 1, "new_bonds_angstrom": {"Zr3–O97": 2.2, "Hf10–O210": 2.25, "Hf14–O171": 2.32, "Hf24–N226": 2.54, "Zr35–O120": 2.44, "Hf36–O78": 2.17, "Zr37–O186": 2.63, "Hf38–O73": 2.76, "Hf40–O164": 2.68, "Hf40–O209": 2.06, "O50–N226": 1.38, "O114–N226": 1.29}, "broken_bonds_angstrom": {"Zr3–O114": 4.0, "Hf10–O195": 2.89, "Hf10–O220": 3.0, "Zr17–O78": 4.7, "Zr25–O114": 3.55, "Zr29–O97": 3.19, "Hf36–O114": 2.96, "Hf38–O109": 2.87, "Hf40–O50": 3.64}}, {"eV_higher": 2.75, "net_spin_moment_mu_B": 1, "new_bonds_angstrom": {"Hf6–O79": 2.13, "Hf14–O171": 2.48, "Hf16–O60": 2.79, "Hf20–O80": 2.25, "Hf20–N226": 2.57, "Zr35–O120": 2.33, "Zr37–O186": 2.6, "Hf38–O73": 2.76, "Hf38–O103": 2.78, "Hf40–O209": 2.03, "O50–N226": 1.16}, "broken_bonds_angstrom": {"Zr1–O79": 3.04, "Zr3–O114": 3.13, "Hf6–O80": 3.53, "Zr9–O204": 2.94, "Zr11–O69": 3.2, "Zr17–O78": 3.43, "Hf20–O50": 3.12, "Hf24–O195": 3.06, "Zr35–O43": 3.19}}]}, "charge +3": {"r²SCAN": [{"eV_higher": 0.53, "net_spin_moment_mu_B": 0, "new_bonds_angstrom": {"Hf2–O101": 2.83, "Zr3–O97": 2.21, "Hf6–O180": 2.44, "Zr9–O64": 2.54, "Zr9–O100": 2.32, "Hf14–O171": 2.24, "Zr17–O106": 2.44, "Hf20–O80": 2.25, "Hf20–N226": 2.32, "Hf24–O207": 2.43, "Hf24–N226": 2.19, "Zr25–O56": 2.38, "Zr25–O97": 2.25, "Hf28–O89": 2.41, "Zr29–O211": 2.3, "Zr35–O120": 2.37, "Hf36–O78": 2.13, "Zr37–O186": 2.43, "Hf40–O98": 2.13, "Hf40–O209": 2.2, "O44–Si136": 1.69, "O114–N226": 1.2}, "broken_bonds_angstrom": {"Hf2–O89": 3.0, "Zr3–O114": 5.68, "Hf6–O80": 3.32, "Hf6–O98": 3.27, "Zr7–O211": 3.21, "Zr9–O204": 3.37, "Zr11–O69": 2.99, "Zr17–O78": 4.53, "Zr21–O102": 2.96, "Hf24–O195": 3.31, "Zr25–O114": 6.59, "Zr25–O177": 3.24, "Zr29–O97": 3.29, "Hf36–O114": 5.54, "Zr37–O184": 3.17, "Hf40–O114": 3.55, "Si136–O207": 3.99}}, {"eV_higher": 0.89, "net_spin_moment_mu_B": 2, "new_bonds_angstrom": {"Hf6–O79": 2.16, "Hf14–O171": 2.54, "Hf16–O60": 2.78, "Hf20–O80": 2.24, "Hf20–N226": 2.38, "Hf34–N226": 2.31, "Zr35–O120": 2.34, "Hf40–O209": 2.06, "O50–N226": 1.23}, "broken_bonds_angstrom": {"Zr1–O79": 3.08, "Zr3–O114": 3.12, "Hf6–O80": 3.58, "Zr17–O78": 3.36, "Hf20–O50": 3.26, "Hf24–O195": 3.01, "Hf34–O50": 3.17, "Zr35–O43": 3.19}}, {"eV_higher": 1.03, "net_spin_moment_mu_B": 2, "new_bonds_angstrom": {"Hf6–O79": 2.16, "Hf14–O171": 2.47, "Hf20–O80": 2.14, "Hf34–N226": 2.42, "Zr35–O120": 2.38, "Hf40–O209": 2.07, "Hf40–N226": 2.4, "O50–N226": 1.24}, "broken_bonds_angstrom": {"Zr1–O79": 3.07, "Zr3–O114": 3.03, "Hf6–O80": 3.62, "Zr9–O204": 3.0, "Hf10–O220": 2.94, "Zr11–O69": 3.25, "Zr17–O78": 3.36, "Hf34–O50": 3.04, "Zr35–O43": 3.17, "Hf40–O50": 3.11}}, {"eV_higher": 1.08, "net_spin_moment_mu_B": 2, "new_bonds_angstrom": {"Hf6–O79": 2.16, "Hf14–O171": 2.49, "Hf20–O80": 2.15, "Hf20–N226": 2.39, "Zr35–O120": 2.38, "Hf40–O209": 2.06, "O50–N226": 1.27}, "broken_bonds_angstrom": {"Zr1–O79": 3.06, "Zr3–O114": 3.05, "Hf6–O80": 3.6, "Zr9–O204": 2.99, "Hf10–O220": 2.95, "Zr11–O69": 3.24, "Zr17–O78": 3.37, "Hf20–O50": 3.13, "Zr35–O43": 3.18}}, {"eV_higher": 1.37, "net_spin_moment_mu_B": 0, "new_bonds_angstrom": {"Hf6–O79": 2.16, "Hf14–O171": 2.47, "Hf20–O80": 2.16, "Hf34–N226": 2.4, "Zr35–O120": 2.38, "Hf40–O209": 2.07, "Hf40–N226": 2.31, "O50–N226": 1.23}, "broken_bonds_angstrom": {"Zr1–O79": 3.06, "Zr3–O114": 3.04, "Hf6–O80": 3.54, "Zr9–O204": 2.98, "Zr11–O69": 3.22, "Zr17–O78": 3.35, "Hf34–O50": 3.11, "Zr35–O43": 3.17, "Hf40–O50": 2.88}}, {"eV_higher": 1.49, "net_spin_moment_mu_B": 0, "new_bonds_angstrom": {"Hf6–O79": 2.16, "Hf14–O171": 2.52, "Hf16–O60": 2.8, "Hf20–O80": 2.26, "Hf20–N226": 2.3, "Hf34–N226": 2.31, "Zr35–O120": 2.35, "Hf40–O209": 2.06, "O50–N226": 1.22}, "broken_bonds_angstrom": {"Zr1–O79": 3.06, "Zr3–O114": 3.14, "Hf6–O80": 3.51, "Zr17–O78": 3.35, "Hf20–O50": 3.11, "Hf24–O195": 3.06, "Hf34–O50": 3.29, "Zr35–O43": 3.19}}, {"eV_higher": 1.7, "net_spin_moment_mu_B": 0, "new_bonds_angstrom": {"Hf6–O79": 2.14, "Zr9–O100": 2.78, "Hf14–O171": 2.47, "Hf20–O80": 2.2, "Hf20–N226": 2.47, "Zr35–O120": 2.34, "Hf40–O209": 2.12, "O50–N226": 1.25}, "broken_bonds_angstrom": {"Zr1–O79": 3.07, "Hf6–O80": 3.34, "Zr9–O204": 2.98, "Zr11–O69": 3.2, "Zr17–O78": 3.26, "Hf20–O50": 3.16, "Hf24–O195": 2.95, "Zr35–O43": 3.21}}, {"eV_higher": 1.77, "net_spin_moment_mu_B": 0, "new_bonds_angstrom": {"Zr3–O210": 2.38, "Hf6–O79": 2.19, "Zr9–O64": 2.74, "Zr9–O100": 2.71, "Hf14–O171": 2.3, "Hf20–O80": 2.27, "Hf24–O161": 2.33, "Hf24–N226": 2.23, "Zr35–O120": 2.14, "Hf36–O179": 2.21, "Hf40–O209": 2.37, "Hf40–N226": 2.65, "O80–N226": 1.48, "O162–N226": 1.49}, "broken_bonds_angstrom": {"Zr1–O79": 3.11, "Zr3–O120": 2.87, "Hf6–O80": 3.88, "Zr9–O204": 3.17, "Zr11–O69": 3.15, "Hf12–O194": 3.04, "Zr17–O78": 3.18, "Zr35–O43": 3.22, "Hf36–O162": 3.27}}, {"eV_higher": 2.08, "net_spin_moment_mu_B": 0, "new_bonds_angstrom": {"Hf14–O171": 2.66, "Hf40–O209": 2.11, "Hf40–N226": 2.32, "O50–N226": 1.26}, "broken_bonds_angstrom": {"Zr3–O114": 3.09, "Zr17–O78": 3.03, "Hf40–O50": 3.0}}, {"eV_higher": 2.11, "net_spin_moment_mu_B": 0, "new_bonds_angstrom": {"Hf2–O101": 2.74, "Zr3–O97": 2.19, "Hf12–O74": 2.82, "Hf14–O171": 2.39, "Hf20–N226": 2.09, "Hf24–O114": 2.21, "Hf28–O89": 2.33, "Zr35–O120": 2.52, "Hf36–O78": 2.11, "Hf40–O209": 2.16, "O44–Si136": 1.88, "O50–N226": 1.44, "O114–N226": 1.41}, "broken_bonds_angstrom": {"Hf2–O89": 3.01, "Zr3–O114": 3.88, "Zr9–O204": 3.12, "Hf10–O220": 3.3, "Zr11–O69": 3.23, "Hf12–O194": 3.11, "Zr17–O78": 4.94, "Hf20–O50": 3.02, "Zr21–O102": 2.92, "Zr25–O114": 4.51, "Zr29–O97": 3.4, "Zr31–O85": 2.84, "Hf36–O114": 3.38}}, {"eV_higher": 2.3, "net_spin_moment_mu_B": 0, "new_bonds_angstrom": {"Hf14–O171": 2.63, "Hf24–N226": 2.49, "Hf40–O209": 2.15, "Hf40–N226": 2.23, "O50–N226": 1.42, "O114–N226": 1.58}, "broken_bonds_angstrom": {"Zr11–O69": 3.09, "Zr17–O78": 3.05, "Hf34–O50": 2.9}}, {"eV_higher": 2.61, "net_spin_moment_mu_B": 0, "new_bonds_angstrom": {"Zr3–O97": 2.22, "Hf10–O210": 2.34, "Hf14–O171": 2.34, "Hf24–N226": 2.35, "Hf28–O89": 2.37, "Zr35–O120": 2.57, "Hf36–O78": 2.18, "Hf40–O209": 2.1, "O50–N226": 1.45, "O114–N226": 1.4}, "broken_bonds_angstrom": {"Hf2–O89": 2.85, "Zr3–O114": 3.71, "Hf10–O220": 3.05, "Zr17–O78": 4.61, "Zr21–O102": 2.89, "Zr25–O114": 3.39, "Zr29–O97": 3.28, "Hf36–O114": 2.97, "Hf40–O50": 3.48}}]}, "charge +2": {"r²SCAN": [{"eV_higher": 0.04, "net_spin_moment_mu_B": 1, "new_bonds_angstrom": {"Hf6–O79": 2.19, "Hf14–O171": 2.58, "Hf20–O80": 2.22, "Hf20–N226": 2.21, "Hf34–N226": 2.16, "Zr35–O120": 2.33, "Hf40–O209": 2.12, "O50–N226": 1.32}, "broken_bonds_angstrom": {"Zr1–O79": 3.09, "Zr3–O114": 3.02, "Hf6–O80": 3.59, "Zr17–O78": 3.27, "Hf20–O50": 3.12, "Hf24–O195": 2.9, "Hf34–O50": 3.07, "Zr35–O43": 3.19}}, {"eV_higher": 0.08, "net_spin_moment_mu_B": 1, "new_bonds_angstrom": {"Hf6–O79": 2.2, "Hf14–O171": 2.46, "Hf20–O80": 2.22, "Hf20–N226": 2.11, "Hf34–N226": 2.24, "Zr35–O120": 2.36, "Hf40–O209": 2.08, "O50–N226": 1.32}, "broken_bonds_angstrom": {"Zr1–O79": 3.09, "Zr3–O114": 3.08, "Hf6–O80": 3.58, "Zr17–O78": 3.27, "Hf20–O50": 3.33, "Zr35–O43": 3.2}}, {"eV_higher": 0.14, "net_spin_moment_mu_B": 1, "new_bonds_angstrom": {"Hf6–O79": 2.15, "Hf8–O71": 2.8, "Zr9–O100": 2.66, "Hf14–O171": 2.48, "Hf20–O80": 2.19, "Hf20–N226": 2.3, "Zr35–O120": 2.31, "Hf40–O209": 2.24, "Hf40–N226": 2.26, "O50–N226": 1.38}, "broken_bonds_angstrom": {"Zr1–O79": 3.08, "Hf6–O80": 3.25, "Zr9–O204": 3.03, "Zr11–O69": 3.18, "Zr17–O78": 3.17, "Hf20–O50": 3.09, "Hf24–O195": 2.85, "Zr35–O43": 3.22}}, {"eV_higher": 0.27, "net_spin_moment_mu_B": 1, "new_bonds_angstrom": {"Hf14–O171": 2.65, "Hf24–N226": 2.73, "Hf40–O209": 2.2, "Hf40–N226": 2.35, "O50–N226": 1.38}, "broken_bonds_angstrom": {"Zr3–O114": 2.88, "Zr17–O78": 2.86}}, {"eV_higher": 0.61, "net_spin_moment_mu_B": 1, "new_bonds_angstrom": {"Hf2–O101": 2.67, "Zr3–O97": 2.23, "Hf6–O180": 2.54, "Zr9–O64": 2.55, "Zr9–O100": 2.3, "Hf14–O171": 2.27, "Zr17–O106": 2.34, "Hf20–O80": 2.23, "Hf20–N226": 2.27, "Hf24–O207": 2.18, "Hf24–N226": 2.11, "Zr25–O56": 2.42, "Zr25–O97": 2.27, "Hf28–O89": 2.39, "Zr29–O211": 2.27, "Hf34–O114": 2.4, "Zr35–O120": 2.32, "Hf36–O78": 2.09, "Zr37–O186": 2.42, "Hf40–O98": 2.12, "Hf40–O209": 2.25, "O44–Si136": 1.69, "O114–N226": 1.33}, "broken_bonds_angstrom": {"Hf2–O89": 3.09, "Zr3–O114": 5.34, "Hf6–O80": 3.49, "Hf6–O98": 3.13, "Zr7–O211": 3.24, "Zr9–O204": 3.41, "Zr11–O69": 3.07, "Zr17–O78": 4.61, "Hf20–O106": 3.11, "Zr21–O102": 2.97, "Hf24–O191": 3.19, "Hf24–O195": 3.53, "Zr25–O114": 6.03, "Zr25–O177": 3.04, "Zr29–O97": 3.36, "Zr31–O85": 2.84, "Hf36–O114": 5.39, "Zr37–O184": 3.17, "Si136–O207": 3.78}}, {"eV_higher": 0.8, "net_spin_moment_mu_B": 1, "new_bonds_angstrom": {"Hf14–O171": 2.59, "Hf24–O77": 2.72, "Hf24–N226": 2.17, "Hf36–O88": 2.4, "Hf36–O179": 2.1, "Hf40–N226": 2.25, "O162–N226": 1.39}, "broken_bonds_angstrom": {"Hf36–O114": 3.35, "Hf36–O162": 3.5}}, {"eV_higher": 0.98, "net_spin_moment_mu_B": 1, "new_bonds_angstrom": {"Hf6–O79": 2.28, "Hf8–O71": 2.46, "Zr9–O100": 2.35, "Hf14–O50": 2.19, "Zr19–O76": 2.48, "Hf20–O80": 2.67, "Hf20–N226": 2.74, "Hf24–N226": 2.37, "Hf40–O209": 2.15, "Hf40–N226": 2.24, "O114–N226": 1.4}, "broken_bonds_angstrom": {"Zr1–O79": 2.86, "Zr9–O204": 3.12, "Zr11–O69": 3.42, "Zr17–O78": 3.39, "Hf20–O50": 3.52, "Zr25–O114": 3.06, "Zr35–O43": 3.21}}, {"eV_higher": 1.09, "net_spin_moment_mu_B": 1, "new_bonds_angstrom": {"Hf24–N226": 2.43, "Hf40–O209": 2.15, "Hf40–N226": 2.24, "O114–N226": 1.42}, "broken_bonds_angstrom": {"Zr17–O78": 2.88, "Zr33–O195": 2.86, "Hf40–O50": 3.03, "Hf40–O114": 2.84}}]}, "charge +1": {"HSE06": [{"eV_higher": 0.06, "net_spin_moment_mu_B": 0, "new_bonds_angstrom": {"Hf6–O79": 2.24, "Hf8–O71": 2.41, "Zr9–O64": 2.72, "Zr9–O100": 2.2, "Hf14–O50": 2.11, "Zr17–O106": 2.64, "Zr17–O163": 2.18, "Zr19–O76": 2.38, "Hf20–O80": 2.51, "Hf20–N226": 2.37, "Hf24–N226": 2.22, "Zr25–O56": 2.78, "Zr29–O211": 2.75, "Hf40–O209": 2.24, "Hf40–N226": 2.21, "O44–Si136": 2.04, "O114–N226": 1.54}, "broken_bonds_angstrom": {"Zr1–O79": 3.02, "Zr5–O170": 2.95, "Zr7–O184": 3.14, "Zr9–O163": 2.87, "Zr9–O204": 3.43, "Zr11–O69": 3.68, "Zr17–O78": 3.7, "Hf20–O50": 3.49, "Zr25–O114": 3.17, "Zr35–O43": 3.23}}], "r²SCAN": [{"eV_higher": 0.14, "net_spin_moment_mu_B": 0, "new_bonds_angstrom": {"Hf6–O79": 2.27, "Hf8–O71": 2.4, "Zr9–O100": 2.24, "Hf14–O50": 2.12, "Zr17–O106": 2.75, "Zr17–O163": 2.36, "Zr19–O76": 2.4, "Hf20–O80": 2.63, "Hf20–N226": 2.35, "Hf24–N226": 2.22, "Zr25–O56": 2.79, "Zr29–O211": 2.79, "Hf40–O209": 2.24, "Hf40–N226": 2.23, "O44–Si136": 2.04, "O114–N226": 1.57}, "broken_bonds_angstrom": {"Zr1–O79": 2.91, "Zr7–O184": 2.98, "Zr9–O204": 3.28, "Zr11–O69": 3.55, "Zr17–O78": 3.57, "Hf20–O50": 3.42, "Zr25–O114": 3.1, "Zr35–O43": 3.19}}, {"eV_higher": 0.2, "net_spin_moment_mu_B": 0, "new_bonds_angstrom": {"Hf6–O79": 2.23, "Hf8–O71": 2.43, "Zr9–O100": 2.32, "Hf14–O50": 2.24, "Zr19–O76": 2.4, "Hf20–O80": 2.22, "Hf20–N226": 2.2, "Hf24–N226": 2.1, "Hf40–O209": 2.29, "Hf40–N226": 2.43, "O44–Si136": 1.95, "O80–N226": 1.57}, "broken_bonds_angstrom": {"Zr1–O79": 3.24, "Hf6–O80": 3.43, "Zr9–O204": 3.16, "Zr11–O69": 3.29, "Zr17–O78": 3.13, "Hf20–O50": 3.29, "Zr35–O43": 3.17}}, {"eV_higher": 0.25, "net_spin_moment_mu_B": 0, "new_bonds_angstrom": {"Hf8–O71": 2.45, "Hf14–O171": 2.56, "Zr19–O76": 2.59, "Hf20–N226": 2.22, "Hf24–N226": 2.14, "Zr35–O120": 2.66, "Hf40–O209": 2.2, "Hf40–N226": 2.36, "O44–Si136": 1.92, "O50–N226": 1.51}}, {"eV_higher": 0.28, "net_spin_moment_mu_B": 0, "new_bonds_angstrom": {"Hf20–N226": 2.23, "Hf24–N226": 2.22, "Hf40–N226": 2.16, "O50–N226": 1.51}}, {"eV_higher": 0.42, "net_spin_moment_mu_B": 0, "new_bonds_angstrom": {"Hf6–O79": 2.22, "Hf14–O171": 2.52, "Hf20–O80": 2.25, "Hf20–N226": 1.95, "Hf34–N226": 2.13, "Zr35–O120": 2.35, "Hf40–O209": 2.1, "O50–N226": 1.4}, "broken_bonds_angstrom": {"Zr1–O79": 3.09, "Zr3–O114": 3.05, "Hf6–O80": 3.57, "Hf10–O220": 2.97, "Zr17–O78": 3.27, "Hf20–O50": 3.29, "Zr35–O43": 3.2}}, {"eV_higher": 0.48, "net_spin_moment_mu_B": 2, "new_bonds_angstrom": {"Hf8–O71": 2.44, "Hf14–O171": 2.67, "Zr19–O76": 2.57, "Hf24–N226": 2.2, "Hf40–O209": 2.24, "Hf40–N226": 2.19, "O44–Si136": 1.92}}, {"eV_higher": 0.58, "net_spin_moment_mu_B": 0, "new_bonds_angstrom": {"Hf20–N226": 2.43, "Hf24–N226": 2.14, "Hf40–N226": 2.1, "O114–N226": 1.54}, "broken_bonds_angstrom": {"Zr17–O78": 3.02}}, {"eV_higher": 0.61, "net_spin_moment_mu_B": 0, "new_bonds_angstrom": {"Hf6–O79": 2.18, "Hf8–O71": 2.75, "Zr9–O100": 2.62, "Hf14–O171": 2.4, "Hf20–O80": 2.22, "Hf20–N226": 2.11, "Zr35–O120": 2.3, "Hf40–O209": 2.42, "Hf40–N226": 2.1, "O50–N226": 1.51}, "broken_bonds_angstrom": {"Zr1–O79": 3.05, "Hf6–O80": 3.08, "Zr9–O204": 3.03, "Zr11–O69": 3.11, "Zr17–O78": 3.04, "Hf20–O50": 2.97, "Zr35–O43": 3.2}}, {"eV_higher": 0.69, "net_spin_moment_mu_B": 0, "new_bonds_angstrom": {"Hf24–N226": 2.04, "Hf40–N226": 2.1, "O162–N226": 1.54}}]}}, "run_times": ["r²SCAN relaxation in our DFT code (225 atoms): 88 s on 16 vCPUs (AMD EPYC).", "search of the defect's forms with the learned potential PET-MAD, 4 runs (224 to 225 atoms): 142 to 505 s each on 16 vCPUs (AMD EPYC, Intel Xeon).", "r²SCAN single point with a search for lower states in our DFT code (225 atoms): 170 s on 16 vCPUs (AMD EPYC).", "r²SCAN rough single points on the proposed forms in our DFT code, 5 runs (224 to 225 atoms): 41 to 218 s each on 16 vCPUs (AMD EPYC, AMD EPYC 9755, Intel Xeon 6975P-C).", "r²SCAN relaxation in our DFT code, 72 runs (224 to 225 atoms): 9 to 47 s each on one H100.", "relaxations with a learned potential, and not DFT, 19 runs (224 to 225 atoms): 7 to 19 s each on one shared H100.", "r²SCAN single point with a search for lower states in our DFT code, 15 runs (224 to 225 atoms): 14 to 29 s each on one H100.", "HSE06 relaxation in our DFT code (225 atoms): 561 s on 16 vCPUs (AMD EPYC).", "HSE06 single point with a search for lower states in our DFT code (225 atoms): 45 s on one H200.", "HSE06 relaxation in our DFT code, 15 runs (224 to 225 atoms): 19 to 42 s each on one H100.", "HSE06 single point with a search for lower states in our DFT code, 10 runs (224 to 225 atoms): 43 to 125 s each on one H100.", "HISS single point with a search for lower states in our DFT code, 10 runs (224 to 225 atoms): 60 to 148 s each on one H100.", "HISS single point with a search for lower states in our DFT code (225 atoms): 69 s on one H200.", "TASK single point with a search for lower states in our DFT code, 10 runs (224 to 225 atoms): 14 to 26 s each on one H100.", "TASK single point with a search for lower states in our DFT code (225 atoms): 179 s on 16 vCPUs (AMD EPYC)."]}